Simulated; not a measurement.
{"formula": "LiAl3", "space_group": "Pm-3m", "property": "surface energy and work function", "of": {"face": "(1 1 0)", "terminations": ["LiAl, with 2 Al at 1.41 Å beneath it as cut", "2 Al, with LiAl at 1.41 Å beneath it as cut"]}, "method": {"name": "r²SCAN on a slab", "program": "dft", "known_error": "In our r²SCAN tests, work functions were 0.2 eV too low on average and up to 0.7 (37 faces of 16 crystals), and five elements' mean surface energies within 21% of measurement; compounds' are untested."}, "notes": ["The surface stress is rough: in our test on one face of a metal, it went from 0.8 to 1.9 N/m with the mesh and the thickness.", "The cut breaks 26.5 Al–Al (2.83 Å) and 26.5 Li–Al (2.83 Å) bonds per nm², for the two new faces together.", "The slab's two sides differ, so its energy and stress are their means, and any pair of numbers is in the order of the terminations.", "The slab is bare and stoichiometric. A learned potential (PET-OMat) chose its cut and starting positions, from which r²SCAN relaxed it, with its middle held. A reconstruction may have been missed, and no other thickness was tried."], "structure": {"cell": {"a": 4}, "sites": [["Li", "1a", 0, 0, 0], ["Al", "3c", 0, 0.5, 0.5]], "relaxed_in": "r²SCAN", "starting_structure": "a calculated one from the Materials Project", "slab": {"atoms": 24, "thickness_A": 17.0, "surface_cell": {"a": 4.0, "b": 5.66, "gamma": 90.0}}}, "values": {"mean_surface_energy_J_per_m2": 0.99, "work_function_eV": [3.78, 4.12], "mean_tensile_surface_stress_averaged_over_directions_N_per_m": 1.1, "outer_atoms_move_out_from_slab_middle_A": [{"Li": 0.16, "Al": -0.12}, {"Al": -0.09}]}, "ground_state": {"method": "r²SCAN", "program": "dft", "energy_above_hull_meV_per_atom": 12, "magnetic_order": "none"}, "notes_on_the_results": {"notes": ["Another cut of this face gives 0.94 J/m²."]}, "run_times": {"this_property": ["The learned potential PET-OMat, first guess at the structure, which DFT may not use (4 atoms): 10 s on 4 vCPUs (AMD EPYC).", "The learned potential PET-OMat, screening and relaxations of candidate slabs, 3 runs (at most 112 atoms): from 28 s (1 face) to 79 s (8 faces) on 16 vCPUs, summing to 2.6 min.", "r²SCAN relaxation in a fixed cell (28 atoms, 49 k-points, cell with vacuum, 4 steps): 11 s on 16 vCPUs (Intel Xeon).", "r²SCAN single point (28 atoms, 100 k-points, cell with vacuum): 11 s on 16 vCPUs (Intel Xeon).", "r²SCAN single point, 2 runs (4 atoms): 5 s (3,332 k-points) and 8 s (2,900 k-points) on 4 vCPUs (AMD EPYC).", "r²SCAN single point (8 atoms, 1,610 k-points): 3 s on one H100 GPU.", "r²SCAN relaxation in a fixed cell, 5 runs (cell with vacuum): from 8 s (16 atoms, 81 k-points, 4 steps) to 32 s (48 atoms, 35 k-points, 4 steps) on 16 vCPUs (AMD EPYC), summing to 93 s.", "r²SCAN single point, 3 runs: from 13 s (4 atoms, 3,220 k-points) to 28 s (16 atoms, 196 k-points, cell with vacuum) on 4 vCPUs (AMD EPYC), summing to 56 s.", "r²SCAN single point, 4 runs (cell with vacuum): from 20 s (24 atoms, 140 k-points) to 30 s (48 atoms, 70 k-points) on 16 vCPUs (AMD EPYC), summing to 99 s.", "Together these used 1.7 vCPU-hours and 3 s of an H100.", "These runs were for 6 cuts of its faces together."]}}